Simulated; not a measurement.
{"formula": "RaPtH6", "space_group": "R-3m", "property": "relaxed structure and formation energy", "method": {"name": "r²SCAN", "program": "dft", "known_error": "On compounds other than oxides and halides in our tests, it missed measured formation enthalpies by 0.06 eV per atom and volumes by 1.6% on average."}, "notes": ["A learned potential took the relaxation's first steps, and DFT finished it. No distortion of lower symmetry was looked for, except any that an order of spins or orbitals brings, so the crystal may be unstable against one.", "The values with spin–orbit coupling rest on a further run, with no atom moved. All the others leave it out.", "The hull is built from a list of measured and predicted phases of these elements, in the same method. Most of those were relaxed by a learned potential and then loosely by DFT, which in a few left the potential's cell as it was.", "In our tests the cohesive energies of 22 transition metals missed by 0.4 eV per atom on average, and a compound carries its elements' errors in proportion.", "The formation energy leaves out zero-point energy, which matters with so much hydrogen.", "The formation energy is relative to bcc Ra, fcc Pt and H₂ molecules.", "Our list of phases has no other structure of this formula, so none was compared.", "Nearly all the compounds of Ra from which the hull is built are copies of like elements' compounds, so a missing competing phase is likelier than usual.", "Radium has no stable isotope, so this crystal is radioactive.", "The gap in r²SCAN is typically 20 to 30% too narrow, by our tests.", "With spin–orbit coupling a gap in r²SCAN is usually too narrow, so it needn't be nearer the real one than the gap without."], "structure": {"cell": {"a": 5.232, "c": 13.031}, "sites": [["Ra", "3a", 0, 0, 0], ["Pt", "3b", 0, 0, 0.5], ["H", "18h", 0.1498, 0.8502, 0.4302]], "relaxed_in": "r²SCAN", "before_relaxation": {"source": "a guess, made by putting other elements into another crystal's structure, with its cell estimated from like compounds, by learned potentials and a fit to DFT's volumes", "space_group": "R-3m", "cell": {"a": 5.237, "c": 13.013}, "sites": [["Ra", "3a", 0, 0, 0], ["Pt", "3b", 0, 0, 0.5], ["H", "18h", 0.1495, 0.8505, 0.4296]]}}, "values": {"formation_energy_eV_per_atom": -0.526, "energy_above_hull_meV_per_atom": 0, "cohesive_energy_eV_per_atom": 3.17, "band_gap_eV": 3.63, "gap_is_direct": false, "least_direct_gap_eV": 3.67, "density_g_per_cm3": 6.89, "volume_Å3_per_atom": 12.87, "magnetic_order": "none", "formation_energy_with_spin_orbit_eV_per_atom": -0.53, "band_gap_with_spin_orbit_eV": 3.43, "least_direct_gap_with_spin_orbit_eV": 3.57, "dimensions_of_bonding": 3, "is_polar": false, "nearest_neighbours_Å": {"Pt–H": 1.63, "Ra–H": 2.91}, "neighbours": {"Ra": "12 H at 2.91 Å", "Pt": "6 H at 1.63 Å [PtH₆ octahedron]", "H": "1 Pt at 1.63 Å and 2 Ra at 2.91 Å"}, "shortest_distances_of_other_pairs_Å": {"Ra–Pt": 3.72}, "lowest_mixture_of_other_formulas": [{"formula": "RaPtH4", "space_group": "C2/c", "share_of_atoms": 0.75, "formation_energy_eV_per_atom": -0.619, "structure_is_by_analogy": true}, {"formula": "H2", "share_of_atoms": 0.25}], "energy_above_that_mixture_meV_per_atom": -62}, "notes_on_the_results": {"notes": ["Through its 12 H, Ra shares edges with 6 Ra and 6 Pt. Through its 6 H, Pt shares edges with 6 Ra.", "The relaxed crystal is itself among the listed phases, one built by analogy with a form of BaPtH₆.", "No moments survive from a start with parallel spins.", "The band gap is indirect, from Γ to the zone-boundary point k = (0, 0.5, 1). The least direct gap lies at the zone-boundary point k = (0, 0.5, 1). Here k is in the reciprocal axes of the conventional cell."]}, "run_times": {"relaxation_and_ground_state": ["The learned potential PET-MAD, first guess at the structure, which DFT may not use (8 atoms): 19 s on 4 vCPUs (Intel Xeon).", "r²SCAN single point, 3 runs (8 atoms): from 8 s (108 k-points, spin-polarised) to 11 s (7×7×7 k-mesh) on 4 vCPUs (Intel Xeon), summing to 28 s.", "r²SCAN relaxation (8 atoms, 108 k-points, 5 steps): 24 s on 4 vCPUs (Intel Xeon).", "r²SCAN single point with band energies, 3 runs (8 atoms, 108 k-points): from 4 s (bands at 15 k-points) to 11 s (bands at 9 k-points) on 4 vCPUs (Intel Xeon), summing to 20 s.", "r²SCAN+SOC single point with band energies (8 atoms, 4×4×4 k-mesh, bands at 8 k-points): 12 s on 4 vCPUs (Intel Xeon).", "r²SCAN+SOC single point with band energies (8 atoms, 4×4×4 k-mesh, with a search for the band edges over many further k-points): 33 s on 16 vCPUs (Intel Xeon).", "Together these used 16 vCPU-minutes."]}}